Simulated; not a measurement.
{"formula": "MgZn3Te4", "space_group": "I-42m", "property": "lattice thermal conductivity", "of": {"temperature_K": 600}, "method": {"name": "the phonons' Boltzmann equation with three-phonon, four-phonon and isotope scattering, and wave-like tunnelling between branches, on forces from r²SCAN+rVV10", "program": "The DFT code, phono3py 4.13 and FourPhonon 1.3, with our own scripts for the force constants", "known_error": "In our tests near 300 K, some in PBEsol, crystals that were too anharmonic for this method or had imaginary modes came out at 0.3 to 4 times the measured value."}, "notes": ["Mg and Zn are ordered here on sites with like surroundings, over which a real sample may mix them at random. The conductivity is the ordered model's. Scattering by disorder is left out, so the disordered alloy's may be several times lower, above all where it mixes unlike masses.", "An element's sites are numbered in the order in which the structure lists them.", "Wavevectors q are in the reciprocal axes of the conventional cell.", "The values leave out spin–orbit coupling.", "The remaining notes are on the crystal's structure and ground state.", "The gap in r²SCAN+rVV10 is typically 20 to 30% too narrow, by our tests.", "With spin–orbit coupling a gap in r²SCAN+rVV10 is usually too narrow, so it needn't be nearer the real one than the gap without."], "caution": "Some of these results are doubtful; see the notes after them.", "values": {"conductivity_W_per_m_K": null}, "structure": {"cell": {"a": 6.179, "c": 12.318}, "sites": [["Mg", "2a", 0, 0, 0], ["Zn", "2b", 0, 0, 0.5], ["Zn", "4d", 0, 0.5, 0.25], ["Te", "8i", 0.2409, 0.2409, 0.3713]], "relaxed_in": "r²SCAN+rVV10", "starting_structure": "a calculated one from the Alexandria database"}, "ground_state": {"method": "r²SCAN+rVV10", "program": "dft", "energy_above_hull_meV_per_atom": 14, "magnetic_order": "none"}, "notes_on_the_results": {"notes": ["The conductivity isn't settled, since in displacements as large as thermal motion's at 600 K the cubic forces are 31.3% of the harmonic ones, and we trust force constants of the lattice at rest only up to 30%. Its phonons' widths are on average 3.1% of their frequencies. The fitted force constants give no imaginary phonon.", "The solution itself came to 5.35 W/(m K), as a mean over directions. That and the figures below may be far off, and count as no values. In our tests, crystals that were too anharmonic mostly came out at 0.4 to 0.9 times their measured conductivities, but CuI at 4 times. The force constants were fitted to the forces in 140 randomly displaced supercells, with Born charges found by perturbation theory with r²SCAN.", "By direction, the solution came to 5.40 W/(m K) in the plane of a and b, and 5.25 along c.", "The heat capacity is 1.39 MJ/(m³ K). In displacements as large as classical thermal motion's, the cubic forces are 31% of the harmonic ones. The strongest bonds set that figure, which says little of a loosely held atom. Over all the modes, most of which carry little heat, the phonons' widths are on average 3.1% of their frequencies, and would be 1.1% without four-phonon scattering. Four-phonon collisions make 34% of the scattering of those that carry the heat.", "Half of the heat is carried by phonons below 28 cm⁻¹, and nine tenths below 67, in a spectrum that reaches 277 and whose widest gap runs from 198 to 257. Half is carried by free paths of over 170 nm, in modes that hold 0.72% of the heat capacity. Half is carried by phonons that are faster than 2.0 km/s, and half by those that live longer than 87 ps. These medians follow whichever modes still carry the heat, so more scattering can raise them.", "By frequency, 23% of the heat is carried below 20 cm⁻¹, and from there, in steps of 10 cm⁻¹, the shares are 32, 21, 7, 3, 4, 2 and 2%, with 4% above 90. By branch, counted from the lowest at each wavevector, the first 6 carry 30, 30, 23, 1, 1 and 2%, and the other 18 together 11%.", "These are the 8 modes with the largest shares of the heat on this mesh of 1,210 wavevectors, each with its number of equivalent wavevectors, its frequency, speed and lifetime, and their joint share: branch 3 at q = (1/11, 0, 1/5), ×8, 28 cm⁻¹, 3.7 km/s, 110 ps, 5.7%; branch 3 at q = (1/11, 1/11, 0), ×4, 27 cm⁻¹, 3.8 km/s, 160 ps, 4.0%; branch 3 at q = (1/11, 0, 0), ×4, 18 cm⁻¹, 3.6 km/s, 150 ps, 3.8%; branch 2 at q = (1/11, 0, 0), ×4, 11 cm⁻¹, 2.2 km/s, 250 ps, 2.4%; branch 3 at q = (0, 0, 1/5), ×2, 19 cm⁻¹, 3.5 km/s, 160 ps, 2.2%; branch 2 at q = (2/11, 1/11, 1/5), ×16, 23 cm⁻¹, 1.8 km/s, 120 ps, 2.2%; branch 1 at q = (1/11, 0, 0), ×4, 11 cm⁻¹, 2.2 km/s, 200 ps, 2.0%; branch 2 at q = (2/11, 1/11, 2/5), ×16, 30 cm⁻¹, 2.1 km/s, 87 ps, 1.9%. The modes nearest Γ also stand for the longer waves that the mesh misses, so their shares, and those of the lowest frequencies, depend on the mesh. The four-phonon rates are sampled at random, so the lifetime and share of a mode that is scattered mostly that way can be far off.", "It would be 59% higher without four-phonon scattering, 1% higher with one isotope of each element, and the same by relaxation times, which treat every collision as resisting the flow. Tunnelling between modes gives 3% of it, or 0.14 W/(m K), which is left out of the shares of the heat above. Our own correction for the longest sound waves, which phono3py's mesh samples poorly, gives 12% of the conductivity. In grains of 100 nm, whose walls scatter every phonon, it is 2.47 W/(m K), or 46% as much. Of the heat in those grains, tunnelling aside, half is carried below 39 cm⁻¹ and nine tenths below 88, and the lowest three branches carry 67%. With the bulk crystal's tunnelling, the conductivity within such a grain is 2.53 W/(m K) along a, 2.53 along b and 2.37 along c. Tunnelling isn't calculated again for the mean values without four-phonon scattering, with one isotope of each element and in grains, but is held at 0.14 W/(m K).", "By the fitted force constants, the lowest optical mode at Γ is 55 cm⁻¹, moving the atoms mostly perpendicular to c, with 61% of its kinetic energy on Te and 34% on Zn (22% on Zn2 and 12% on Zn1); and the lowest mode of the waves that double the cell, at q = (1/2, 1/2, 0), is 39 cm⁻¹, moving the atoms mostly perpendicular to c, with 62% of its kinetic energy on Te and 38% on Zn (38% on Zn2). Under 40 cm⁻¹ the fit can be off by tens of cm⁻¹, and can hide a weak instability.", "A separate calculation of its harmonic spectrum, by frozen waves, found no imaginary mode at its own wavevectors."]}, "run_times": {"this_property": ["Drawing of randomly displaced supercells: 1 s on 4 vCPUs (AMD EPYC).", "r²SCAN+rVV10 single point, 20 runs: from 9 s (24 atoms, 9 k-points) to 93 s (40 atoms, 12 k-points) on 4 vCPUs, summing to 10 min.", "r²SCAN+rVV10 single point, 124 runs: from 6 s (24 atoms, 12 k-points) to 36 s (32 atoms, 12 k-points) on 16 vCPUs, summing to 28 min.", "r²SCAN DFPT permittivity and Born charges with their ground state (8 atoms, 75 k-points, 7×7×7 k-mesh for the density and further k-points of its own for the field's response): 39 s on 16 vCPUs (AMD EPYC).", "phono3py and FourPhonon, phonon Boltzmann transport with three-phonon scattering and randomly sampled four-phonon processes, after a fit of force constants to given forces (8 atoms, 1,210 three-phonon q-points): 2.3 min on 16 vCPUs (AMD EPYC).", "Together these used 8.8 vCPU-hours."]}}